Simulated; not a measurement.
{"formula": "SrGeN2", "space_group": "C2/c", "property": "phonon spectrum", "method": {"name": "harmonic phonons by finite displacements in r²SCAN", "program": "The DFT code for the forces and phonopy 4.13 for the interpolation, with our own scripts for the force constants and sums", "known_error": "In our tests of r²SCAN on insulators without moments, the highest optical frequency at Γ, without any longitudinal shift, was typically 1.3% from the measured one (91 crystals) and the entropy at 298 K 1.2% (62), with nine in ten within about 6 and 4%, but one soft polar mode was 30% too low."}, "notes": ["The force constants are from frozen waves at 6 distinct wavevectors, on a superlattice that is at least 12 Å across.", "The LO–TO splitting is from Born charges and ε∞ found by perturbation theory with r²SCAN.", "The optical frequencies at Γ are without the shift of the longitudinal modes.", "The sums over the modes are given whether or not the crystal survives to each temperature, and leave out anharmonicity and thermal expansion.", "An instability between the calculated wavevectors could be missed, as could a weak one to a uniform strain.", "The Debye temperature is that of a Debye spectrum with the same mean frequency, and can lie far from the usual one, which rests on the sound waves.", "The dispersion's lines are in the reciprocal axes of the conventional cell, and run from Γ up to the wave that doubles the primitive cell. A point with * is interpolated, which is least sure for the lowest branches, and can make a real mode imaginary. At ζ = 0 the longitudinal modes have their shift for that direction. Only the lowest and the highest modes are listed, and … stands for the rest.", "Wavevectors q are in the reciprocal axes of the conventional cell.", "The remaining notes are on the crystal's structure and ground state.", "The gap in r²SCAN is typically 20 to 30% too narrow, by our tests."], "caution": "The crystal's structure or ground state is in some doubt; see the notes after the results.", "values": {"has_imaginary_modes": false, "highest_frequency_cm-1": 786, "optical_frequencies_at_gamma_cm-1": [52, 52, 54, 54, 72, 72, 89, 89, 93, 95, 103, 103, 107, 114, 118, 120, 128, 145, 153, 159, 159, 161, 171, 172, 173, 179, 179, 188, 199, 210, 210, 211, 212, 222, 222, 249, 249, 251, 252, 260, 266, 266, 267, 268, 277, 288, 289, 295, 297, 307, 307, 314, 315, 345, 346, 404, 404, 415, 415, 448, 470, 533, 534, 541, 546, 547, 552, 571, 571, 571, 571, 585, 618, 619, 619, 621, 627, 628, 649, 649, 652, 654, 666, 666, 666, 666, 677, 738, 738, 739, 739, 749, 779], "highest_longitudinal_frequency_at_gamma_cm-1": 786, "frequencies_at_zone_boundary_cm-1": {"q = (0, 0, 1/2)": [38, 38, 48, 48, 55, 55, 60, 60, 90, 90, 93, 93, 96, 96, 103, 103, 107, 107, 126, 126, 138, 138, 158, 158, 160, 160, 171, 171, 179, 179, 210, 210, 212, 212, 222, 222, 224, 224, 249, 249, 251, 251, 266, 266, 268, 268, 269, 269, 289, 289, 300, 300, 307, 307, 314, 314, 345, 345, 404, 404, 415, 415, 474, 474, 533, 533, 547, 547, 551, 551, 571, 571, 571, 571, 618, 618, 620, 620, 628, 628, 649, 649, 653, 653, 664, 664, 666, 666, 672, 672, 738, 738, 739, 739, 783, 783], "q = (1/2, 1/2, 0)": [63, 63, 64, 65, 67, 69, 84, 89, 89, 90, 101, 106, 108, 116, 123, 126, 129, 131, 146, 153, 155, 159, 160, 161, 165, 168, 173, 176, 178, 178, 192, 194, 197, 198, 227, 232, 239, 240, 241, 241, 245, 247, 261, 261, 264, 270, 272, 272, 286, 288, 292, 298, 310, 311, 321, 326, 326, 330, 400, 407, 430, 440, 443, 446, 532, 534, 539, 553, 556, 556, 571, 571, 574, 579, 596, 597, 623, 623, 640, 640, 648, 649, 653, 653, 668, 668, 672, 672, 700, 716, 737, 738, 742, 743, 758, 772], "q = (1/2, 1/2, 1/2)": [63, 63, 64, 65, 68, 70, 84, 88, 89, 89, 102, 104, 114, 118, 123, 126, 129, 137, 143, 147, 153, 153, 159, 159, 167, 171, 173, 173, 176, 178, 197, 197, 198, 199, 227, 230, 239, 239, 240, 241, 245, 247, 262, 263, 264, 268, 271, 273, 287, 288, 292, 298, 310, 311, 321, 326, 326, 330, 400, 407, 427, 436, 444, 450, 532, 534, 539, 553, 556, 556, 570, 571, 572, 577, 599, 600, 623, 623, 641, 643, 645, 646, 653, 653, 668, 668, 672, 672, 699, 717, 736, 737, 741, 742, 759, 772], "q = (1, 0, 0)": [81, 81, 84, 84, 84, 86, 99, 100, 104, 106, 117, 124, 130, 134, 137, 137, 148, 152, 153, 154, 160, 163, 163, 166, 167, 167, 173, 173, 174, 176, 184, 185, 218, 220, 222, 223, 225, 225, 237, 238, 241, 242, 259, 260, 271, 272, 291, 291, 291, 292, 292, 294, 296, 296, 305, 305, 340, 340, 412, 413, 425, 428, 435, 438, 540, 540, 545, 546, 555, 555, 569, 569, 584, 584, 585, 586, 627, 627, 644, 644, 654, 655, 667, 670, 672, 674, 686, 687, 726, 728, 736, 740, 741, 744, 747, 747], "q = (1, 0, 1/2)": [83, 83, 84, 84, 85, 85, 95, 95, 109, 109, 124, 124, 130, 130, 142, 142, 144, 144, 152, 152, 157, 157, 166, 166, 167, 167, 173, 173, 174, 174, 188, 188, 221, 221, 223, 223, 223, 223, 238, 238, 240, 240, 265, 265, 266, 266, 290, 290, 293, 293, 294, 294, 295, 295, 304, 304, 340, 340, 413, 413, 430, 430, 433, 433, 542, 542, 544, 544, 557, 557, 567, 567, 585, 585, 585, 585, 627, 627, 640, 640, 659, 659, 668, 668, 672, 672, 686, 686, 726, 726, 739, 739, 743, 743, 745, 745]}, "dispersion_cm-1": {"(ζ, 0, 0)": {"ζ = 0": [0, 0, 0, 52, 52, 54, 54, 72, 72, 89, 90, 93, 95, 103, 107, 109, 118, 120, "…", 739, 739, 742, 758, 779], "ζ = 1/2*": [59, 64, 67, 69, 70, 73, 88, 94, 99, 99, 106, 108, 113, 118, 118, "…", 739, 743, 744, 754, 761], "ζ = 1": [81, 81, 83, 84, 85, 86, 99, 100, 105, 106, 117, 124, 130, 134, 137, "…", 740, 741, 744, 747, 747]}, "(0, ζ, 0)": {"ζ = 0": [0, 0, 0, 52, 52, 54, 54, 72, 72, 89, 90, 93, 95, 103, 103, 114, 118, 120, "…", 738, 739, 749, 751, 779], "ζ = 1/2*": [57, 63, 66, 67, 70, 73, 87, 94, 98, 99, 105, 108, 113, 118, 120, "…", 741, 744, 748, 751, 761], "ζ = 1": [81, 81, 83, 84, 85, 86, 99, 100, 105, 106, 117, 124, 130, 134, 137, "…", 740, 741, 744, 747, 747]}, "(0, 0, ζ)": {"ζ = 0": [0, 0, 0, 52, 52, 54, 54, 72, 72, 89, 89, 93, 95, 103, 104, 107, 116, 118, "…", 738, 739, 739, 779, 786], "ζ = 1/4*": [23, 23, 49, 51, 52, 54, 54, 67, 67, 89, 89, 93, 94, 101, 104, 109, 109, 121, "…", 738, 739, 739, 780, 785], "ζ = 1/2": [38, 38, 48, 48, 55, 55, 60, 60, 90, 90, 93, 93, 96, 96, 103, 103, 107, 107, 126, 126, 138, 138, 158, 158, 160, 160, 171, 171, 179, 179, "…", 666, 666, 672, 672, 738, 738, 739, 739, 783, 783]}}, "density_of_states": {"bin_width_cm-1": 40, "percent_of_modes": [0, 6, 8, 10, 9, 6, 10, 8, 3, 0, 5, 2, 0, 6, 6, 3, 10, 2, 6, 1]}, "mean_frequency_cm-1": 355, "mean_frequency_by_element_cm-1": {"Sr": 134, "Ge": 274, "N": 506}, "debye_temperature_of_the_mean_frequency_K": 681, "widest_gap_cm-1": 54, "branch_groups": [{"branches": 58, "range_cm-1": [0, 346], "kinetic_energy_percent": {"Sr": 41, "Ge": 35, "N": 24}}, {"branches": 6, "range_cm-1": [400, 479], "kinetic_energy_percent": {"N": 83, "Ge": 16}}, {"branches": 32, "range_cm-1": [530, 786], "kinetic_energy_percent": {"N": 91}}], "zero_point_energy_meV_per_atom": 66.0, "vibrational_free_energy_meV_per_atom": {"50 K": 66, "100 K": 64, "200 K": 53, "298 K": 35, "600 K": -55, "1000 K": -231}, "vibrational_entropy_J_per_K_mol_atoms": {"50 K": 1.7, "100 K": 5.8, "200 K": 14.1, "298 K": 21.0, "600 K": 35.9, "1000 K": 48.0}, "isochoric_heat_capacity_J_per_K_mol_atoms": {"50 K": 3.6, "100 K": 8.8, "200 K": 15.3, "298 K": 19.0, "600 K": 23.0, "1000 K": 24.2}, "isochoric_specific_heat_at_298_K_J_per_g_K": 0.404, "mean_on_site_force_constant_N_per_m": {"Sr": 112, "Ge": 417, "N": 241}, "rms_displacement_along_one_axis_at_298_K_Å": {"Sr": 0.091, "Ge": 0.059, "N": 0.078}, "rms_displacement_along_one_axis_at_0_K_Å": {"Sr": 0.042, "Ge": 0.033, "N": 0.055}, "rms_displacement_by_axis_at_298_K_Å": {"Sr": {"a": 0.098, "b": 0.098, "c": 0.075}, "Ge": {"a": 0.059, "b": 0.059, "c": 0.058}, "N": {"a": 0.081, "b": 0.081, "c": 0.073}}}, "structure": {"cell": {"a": 8.771, "b": 8.771, "c": 11.951, "beta": 100.59}, "sites": [["Sr", "8f", 0.0338, 0.1877, 0.3852], ["Sr", "8f", 0.2149, 0.4383, 0.1084], ["Ge", "8f", 0.1009, 0.1883, 0.6584], ["Ge", "8f", 0.1466, 0.4359, 0.8416], ["N", "4e", 0, 0.4404, 0.25], ["N", "4e", 0, 0.9353, 0.25], ["N", "8f", 0.0458, 0.3121, 0.9361], ["N", "8f", 0.2046, 0.0627, 0.5689], ["N", "8f", 0.2476, 0.3119, 0.7504]], "relaxed_in": "r²SCAN", "starting_structure": "a calculated one from the Alexandria database"}, "ground_state": {"method": "r²SCAN", "program": "dft", "energy_above_hull_meV_per_atom": 0, "magnetic_order": "none"}, "notes_on_the_results": {"notes": ["The zone's boundary is listed only where a wave doubles the cell. The softest mode there has 59% of its kinetic energy on Sr, 30% on Ge and 11% on N. Sr moves furthest.", "The remaining notes are on the crystal's structure and ground state.", "Learned potentials relaxed some other structures of this formula and put them higher, and DFT didn't calculate them, so one may still be lower."]}, "run_times": {"this_property": ["r²SCAN single point, 220 runs: from 14 s (32 atoms, 64 k-points) to 1.9 min (64 atoms, 32 k-points) on 16 vCPUs, summing to 3.8 h.", "r²SCAN DFPT permittivity and Born charges with their ground state (32 atoms, 36 k-points, further k-points of its own for the field's response): 71 s on 16 vCPUs (Intel Xeon).", "phonopy, phonon spectrum and thermal properties from given force constants (32 atoms): 9 s on 4 vCPUs (AMD EPYC).", "phonopy, phonon density of states from given force constants (32 atoms): 5 s on 4 vCPUs (AMD EPYC).", "phonopy, phonon dispersion from given force constants (32 atoms): 2 s on 4 vCPUs (AMD EPYC).", "Together these used 61 vCPU-hours."]}}